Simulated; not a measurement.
{"subject": "Diffusion of one Ag adatom at an A step (with a square microfacet) of Ag(111)", "series": ["Adatoms at an A step (with a square microfacet) of Ag(111), in which the adatom changes", "Ag adatoms at an A step (with a square microfacet) of metals' close-packed faces, in which the substrate's metal changes", "Metals' own adatoms at an A step (with a square microfacet) of metals' close-packed faces, in which the metal changes"], "substrate": "The cell has Ag₈₀ and one adatom, in 11.53 × 11.89 Å at 90°, and is 24.9 Å high. It was cut from the fcc crystal (a = 4.077 Å in r²SCAN+rVV10), with close-packed rows along x, and its lowest 40 atoms are held. The slab is the vicinal (3 2 2) face, whose straight steps have no kinks and lie only four or five rows apart. The clean slab was relaxed in each semilocal method, also from one random shake, which found nothing lower by over 0.02 eV. No other reconstruction was tried, whatever the real face does.", "method": {"r²SCAN+rVV10": "Plane-wave PAW in the DFT code, with a cutoff of 450 eV (the middle of a smooth one), 3 × 3 k-points centred on Γ, Gaussian smearing of 0.15 eV extrapolated to zero, and a dipole correction. Sites and saddles were run without spin, unless a test of each found a lower magnetic state. Each site and saddle is converged to 0.03 eV/Å on DFT's own forces, and each saddle's DFT curvature along its path is negative or nearly zero, unless a doubt says otherwise. Forces had an SCF tolerance of 1e-6 eV an atom, which is looser than the default. Each energy had the default, and the program's search for lower electronic states.", "PBEsol": "Converged in the same way at its own lattice constant (-0.6%), with a cutoff of 420 eV. Its points began at r²SCAN+rVV10's, and it had no search of its own for other sites or paths.", "RPBE": "Converged in the same way at its own lattice constant (+3.3%), with a cutoff of 420 eV. Its points began at r²SCAN+rVV10's, and it had no search of its own for other sites or paths.", "search": "The learned potential PET-MAD-S v1.6.0, corrected to this case's 24 r²SCAN+rVV10 points, proposed the structures. From 19 unlike places it found 6 sites and traced 5 paths between sites, and 3 exchanges with one surface atom, of which DFT followed the lowest if it came within about 0.6 eV of the hops. Every energy here is DFT's, but which sites a saddle joins, and the stability of each point in other directions, rest on that corrected potential.", "left_out": "The energies have no zero-point or thermal part, and no spin–orbit coupling. The cell is neutral, and the surface has no defects but those named."}, "known_errors": ["Against 5 measured barriers along steps, r²SCAN+rVV10's median error is 35% (0.27 eV), and against 10 measured Ehrlich–Schwoebel barriers it is 0.15 eV (120% of their mean size), with 0.68 eV the worst. PBEsol's are 39% and 136%, and RPBE's 30% and 98%. Always guessing the median measured value would err by 18% and 0.05 eV (44%), so both miss our marks. It was noticed afterwards that one measured descent probably counts from a trap at the step's brink. Counted so, r²SCAN+rVV10's median error falls to 0.10 eV (85%), which still misses. Real steps have kinks, at which descent can be easier. On flat faces, mostly of metals, r²SCAN+rVV10's barriers have a median error of 26% against 87 measurements, which misses our mark of 20%.", "Against 26 measured adsorption energies of metal atoms, nearly all on metals, r²SCAN+rVV10's median error is 26% (0.53 eV; always guessing the measured median gives 15%), and it binds too strongly in 21. That misses our mark of 10%.", "A harder search from other starts, begun on another potential, was made for 7 random cases of this sort (1 slower one had not ended, and may do worse). It changed none of 27 barriers by over 0.03 eV, and 1 more had a value in only one of the searches. Rearranged structures are only met by chance, and it met one over 0.1 eV below the usual search's lowest in none of those cases.", "In 4 random cases at steps, one more layer with a finer k-mesh and more vacuum changed barriers by a mean of 0.02 eV (4% of their mean size) and at most 0.05 eV, and adsorption energies by a mean of 0.01 eV (1% or less of their mean size) and at most 0.01 eV. It changed one case's Ehrlich–Schwoebel barriers by more, from +0.09 to -0.06 eV by a hop, and from -0.07 to -0.16 by exchange. Wider terraces weren't tried. "], "meanings": "An adsorption energy is from the clean slab and the free atom, and is negative where the atom binds. The terrace's hop runs along the step, between the first and second rows behind the edge's own. A barrier for descending counts from the lowest site at the brink, or from the terrace's if the brink has none. An Ehrlich–Schwoebel barrier is the descent's saddle less that of the terrace's hop. In an exchange the adatom takes the place of an atom of the edge, and pushes it out to the step's foot. Exchange on the terrace and along the foot isn't covered, though on some (100) faces it is the terrace's easier move.", "energies_eV": {"barrier for hopping on the terrace": {"r²SCAN+rVV10": 0.065, "PBEsol": 0.07, "RPBE": 0.055}, "barrier for hopping along the step's foot": {"r²SCAN+rVV10": 0.283, "PBEsol": 0.311, "RPBE": 0.213}, "barrier for descending by a hop": {"r²SCAN+rVV10": 0.463, "PBEsol": 0.475, "RPBE": 0.304}, "Ehrlich–Schwoebel barrier, by a hop": {"r²SCAN+rVV10": 0.415, "PBEsol": 0.404, "RPBE": 0.24}, "barrier for descending by exchange": {"r²SCAN+rVV10": 0.328, "PBEsol": 0.399, "RPBE": 0.308}, "Ehrlich–Schwoebel barrier, by exchange": {"r²SCAN+rVV10": 0.28, "PBEsol": 0.328, "RPBE": 0.244}, "energy at the step's foot, from the terrace": {"r²SCAN+rVV10": -0.558, "PBEsol": -0.536, "RPBE": -0.335}, "adsorption energy at the step's foot": {"r²SCAN+rVV10": -2.943, "PBEsol": -2.854, "RPBE": -1.875}}, "agreement_between_methods": ["The barrier for hopping along the step's foot spans 0.098 eV among these 3 methods, or 36% of their mean size.", "The adsorption energy at the step's foot spans 1.068 eV among these 3 methods, or 42% of their mean size.", "Of descent by a hop and descent by exchange, descent by exchange is lower in r²SCAN+rVV10 and PBEsol, while the two lie within 0.02 eV in RPBE.", "They agree on the sign of each energy that more than one of them gives."], "rates_per_second": {"about": "At 25, 100, 250 and 400 °C, for crossing one copy of that saddle from the site that its barrier counts from, by transition-state theory with no tunnelling or recrossing. Every method takes r²SCAN+rVV10's prefactors, which treat the adatom alone, on a held slab, as a quantum harmonic oscillator. The prefactors haven't been checked against measurements, and an error of 0.1 eV in a barrier changes a rate 49-fold at 25 °C and 5.6-fold at 400 °C.", "hopping on the terrace": {"prefactor": "1.3e12, 1.3e12, 1.3e12, 1.3e12 (from vibrations of 1.7, 1.9 and 3.8 THz at the site, and 2.4 and 3.8 THz across the saddle)", "note": "The barrier is under 3 kT from 25 °C in r²SCAN+rVV10, PBEsol and RPBE. The motion is then no longer by separate hops, and the rate is only a scale.", "r²SCAN+rVV10": "1.0e11, 1.7e11, 3.1e11, 4.2e11", "PBEsol": "8.5e10, 1.5e11, 2.8e11, 3.9e11", "RPBE": "1.5e11, 2.3e11, 3.8e11, 5.0e11", "fastest_over_slowest": "1.8, 1.6, 1.4, 1.3"}, "hopping along the step's foot": {"prefactor": "2.6e12, 2.6e12, 2.6e12, 2.6e12 (from vibrations of 2.3, 2.8 and 3.4 THz at the site, and 2.2 and 3.7 THz across the saddle)", "r²SCAN+rVV10": "4.3e7, 3.9e8, 4.9e9, 2.0e10", "PBEsol": "1.5e7, 1.7e8, 2.6e9, 1.2e10", "RPBE": "6.6e8, 3.5e9, 2.3e10, 6.6e10", "fastest_over_slowest": "45, 21, 8.8, 5.4"}, "descending by a hop": {"prefactor": "1.4e12, 1.4e12, 1.4e12, 1.4e12 (from vibrations of 1.8, 1.8 and 3.8 THz at the site, and 2.3 and 3.7 THz across the saddle)", "r²SCAN+rVV10": "2.1e4, 7.9e5, 4.9e7, 4.8e8", "PBEsol": "1.3e4, 5.5e5, 3.8e7, 3.9e8", "RPBE": "1.0e7, 1.1e8, 1.7e9, 7.5e9", "fastest_over_slowest": "7.8e2, 2.0e2, 44, 19"}, "descending by exchange": {"prefactor": "1.3e12, 1.3e12, 1.3e12, 1.3e12 (assumed to be that for hopping on the terrace, so these rates may be tenfold off or more)", "r²SCAN+rVV10": "3.7e6, 4.8e7, 9.0e8, 4.6e9", "PBEsol": "2.3e5, 5.3e6, 1.9e8, 1.3e9", "RPBE": "8.1e6, 9.0e7, 1.4e9, 6.4e9", "fastest_over_slowest": "35, 17, 7.5, 4.8"}}, "sites_and_saddles_in_r²SCAN+rVV10": {"terrace site": {"nearest_neighbours_A": "2 Ag at 2.70, 1 Ag at 2.73", "distance_beyond_the_edge's_row_A": -4.16, "height_over_the_edge's_row_A": 2.18, "most_displaced_atom_of_the_slab": "Ag, by 0.05 Å", "adatom's_Bader_charge_e": 0.02, "adatom's_Hirshfeld_moment_muB": 0.0, "change_in_the_work_function_eV": -0.21, "atoms_around_the_adatom_A": "Ag 0.00 0.00 0.00; Ag -1.48 0.33 -2.24; Ag 1.48 0.33 -2.24; Ag 0.00 -2.13 -1.71; Ag 0.00 2.74 -2.65; Ag 2.88 -2.09 -1.70; Ag -2.88 -2.09 -1.70"}, "saddle on the terrace": {"energy_over_the_terrace_site_eV": 0.065, "nearest_neighbours_A": "1 Ag at 2.65, 1 Ag at 2.66, 1 Ag at 3.11, 1 Ag at 3.16", "distance_beyond_the_edge's_row_A": -3.67, "height_over_the_edge's_row_A": 2.17, "most_displaced_atom_of_the_slab": "Ag, by 0.14 Å", "adatom's_Bader_charge_e": 0.02, "adatom's_Hirshfeld_moment_muB": 0.0, "change_in_the_work_function_eV": -0.21, "adatom's_rough_share_of_the_motion_along_the_path": 0.96, "atoms_around_the_adatom_A": "Ag 0.00 0.00 0.00; Ag -0.75 0.85 -2.39; Ag 0.79 -1.72 -1.87; Ag -2.08 -1.56 -1.70; Ag 2.12 0.78 -2.20; Ag 0.73 3.23 -2.76; Ag -0.69 -4.05 -1.38; Ag -3.60 0.82 -2.29"}, "site at the brink": {"energy_over_the_terrace_site_eV": 0.017, "nearest_neighbours_A": "3 Ag at 2.71", "distance_beyond_the_edge's_row_A": -1.55, "height_over_the_edge's_row_A": 2.16, "most_displaced_atom_of_the_slab": "Ag, by 0.07 Å", "adatom's_Bader_charge_e": 0.0, "adatom's_Hirshfeld_moment_muB": 0.0, "change_in_the_work_function_eV": -0.19, "atoms_around_the_adatom_A": "Ag 0.00 0.00 0.00; Ag 1.47 0.47 -2.23; Ag -1.47 0.47 -2.23; Ag 0.00 -2.02 -1.81; Ag 2.87 -1.94 -1.79; Ag -2.88 -1.94 -1.79; Ag 0.00 2.87 -2.68"}, "saddle of the descent by a hop": {"energy_over_the_terrace_site_eV": 0.479, "nearest_neighbours_A": "2 Ag at 2.65", "distance_beyond_the_edge's_row_A": 1.21, "height_over_the_edge's_row_A": 1.85, "most_displaced_atom_of_the_slab": "Ag, by 0.04 Å", "adatom's_Bader_charge_e": -0.02, "adatom's_Hirshfeld_moment_muB": 0.0, "change_in_the_work_function_eV": -0.1, "adatom's_rough_share_of_the_motion_along_the_path": 0.98, "atoms_around_the_adatom_A": "Ag 0.00 0.00 0.00; Ag -1.48 0.82 -2.04; Ag 1.48 0.82 -2.04; Ag 0.00 3.23 -2.44; Ag -1.44 -1.39 -3.85; Ag 1.44 -1.39 -3.85"}, "saddle of the descent by exchange": {"energy_over_the_terrace_site_eV": 0.345, "nearest_neighbours_A": "1 Ag at 2.65, 1 Ag at 2.67, 1 Ag at 2.80, 1 Ag at 2.92", "distance_beyond_the_edge's_row_A": -0.7, "height_over_the_edge's_row_A": 1.53, "most_displaced_atom_of_the_slab": "Ag, by 1.37 Å, with its neighbours 1 Ag at 2.61, 1 Ag at 2.65, 1 Ag at 2.69, 1 Ag at 2.94, 1 Ag at 3.02 Å", "adatom's_Bader_charge_e": -0.04, "adatom's_Hirshfeld_moment_muB": 0.0, "change_in_the_work_function_eV": -0.05, "adatom's_rough_share_of_the_motion_along_the_path": 0.33, "atoms_around_the_adatom_A": "Ag 0.00 0.00 0.00; Ag -0.95 -2.17 -1.20; Ag 1.20 1.53 -1.83; Ag -1.70 1.40 -1.72; Ag 2.45 -0.93 -1.29; Ag -3.32 -0.90 -1.27; Ag 1.12 -0.76 -3.71; Ag -1.70 -0.77 -3.67"}, "site at the step's foot": {"energy_over_the_terrace_site_eV": -0.558, "nearest_neighbours_A": "2 Ag at 2.74, 3 Ag at 2.82", "distance_beyond_the_edge's_row_A": 2.46, "height_over_the_edge's_row_A": -0.06, "most_displaced_atom_of_the_slab": "Ag, by 0.08 Å", "adatom's_Bader_charge_e": 0.0, "adatom's_Hirshfeld_moment_muB": 0.0, "change_in_the_work_function_eV": -0.05, "atoms_around_the_adatom_A": "Ag 0.00 0.00 0.00; Ag -1.49 0.20 -2.28; Ag 1.49 0.21 -2.28; Ag 1.45 2.39 -0.38; Ag -1.45 2.39 -0.38; Ag 0.00 -2.22 -1.74; Ag 0.00 2.67 -2.81; Ag 2.88 -2.22 -1.77; Ag -2.88 -2.23 -1.77"}, "saddle along the step's foot": {"energy_over_the_terrace_site_eV": -0.275, "nearest_neighbours_A": "1 Ag at 2.63, 2 Ag at 2.85, 1 Ag at 2.87", "distance_beyond_the_edge's_row_A": 3.01, "height_over_the_edge's_row_A": -0.09, "most_displaced_atom_of_the_slab": "Ag, by 0.20 Å", "adatom's_Bader_charge_e": 0.02, "adatom's_Hirshfeld_moment_muB": 0.0, "change_in_the_work_function_eV": -0.09, "adatom's_rough_share_of_the_motion_along_the_path": 0.89, "atoms_around_the_adatom_A": "Ag 0.00 0.00 0.00; Ag 0.00 0.79 -2.51; Ag 1.43 -1.67 -1.81; Ag -1.43 -1.67 -1.81; Ag 0.00 2.83 -0.49; Ag 2.88 0.75 -2.29; Ag -2.88 0.75 -2.29; Ag 2.87 2.93 -0.49; Ag -2.88 2.93 -0.49"}}, "clean_surface": {"work_function_eV": {"r²SCAN+rVV10": 4.37, "PBEsol": 4.47, "RPBE": 4.13}}, "free_atom": {"moment_muB": {"r²SCAN+rVV10": 1.0, "PBEsol": 1.0, "RPBE": 1.0}}, "run_times": ["r²SCAN+rVV10 relaxation of a bulk metal in the DFT code (1 atoms): 8 s on 8 vCPUs (AMD EPYC).", "r²SCAN+rVV10 relaxation of a clean slab (80 atoms): 582 s on 16 vCPUs (AMD EPYC).", "search for sites and paths on the learned potential PET-MAD-S v1.6.0 (81 atoms): 243 s on 8 vCPUs (Intel Xeon).", "r²SCAN+rVV10 single points that steer the search in the DFT code, 4 runs (81 atoms): 56 to 156 s each on 16 vCPUs (AMD EPYC).", "search for sites and paths on the learned potential PET-MAD-S v1.6.0, corrected to the DFT points so far, 5 runs (81 atoms): 126 to 350 s each on 8 vCPUs (AMD EPYC, Intel Xeon).", "r²SCAN+rVV10 points that settle a minimum, and its search for lower states, in the DFT code, 3 runs (81 atoms): 449 to 569 s each on 16 vCPUs (AMD EPYC).", "r²SCAN+rVV10 points that settle a saddle, and its search for lower states, in the DFT code, 4 runs (81 atoms): 497 to 653 s each on 16 vCPUs (AMD EPYC).", "r²SCAN+rVV10 single point of a clean slab, with the search for lower states, in the DFT code (80 atoms): 479 s on 16 vCPUs (AMD EPYC).", "r²SCAN+rVV10 states of a free atom in the DFT code (1 atoms): 28 s on 8 vCPUs (AMD EPYC).", "r²SCAN+rVV10 single points for the adatom's vibrations in the DFT code, 6 runs (81 atoms): 209 to 272 s each on 16 vCPUs (AMD EPYC).", "PBEsol relaxation of a bulk metal in the DFT code (1 atoms): 8 s on 8 vCPUs (AMD EPYC).", "PBEsol relaxation of a clean slab, 2 runs (80 atoms): 45 to 281 s each on 16 vCPUs (AMD EPYC).", "PBEsol single point of a clean slab, with the search for lower states, in the DFT code (80 atoms): 314 s on 16 vCPUs (AMD EPYC).", "PBEsol states of a free atom in the DFT code (1 atoms): 9 s on 8 vCPUs (AMD EPYC).", "PBEsol points that settle a minimum, and its search for lower states, in the DFT code, 3 runs (81 atoms): 238 to 346 s each on 16 vCPUs (AMD EPYC).", "PBEsol points that settle a saddle, and its search for lower states, in the DFT code, 4 runs (81 atoms): 261 to 305 s each on 16 vCPUs (AMD EPYC).", "RPBE relaxation of a bulk metal in the DFT code (1 atoms): 8 s on 8 vCPUs (AMD EPYC).", "RPBE relaxation of a clean slab, 2 runs (80 atoms): 29 to 292 s each on 16 vCPUs (AMD EPYC).", "RPBE single point of a clean slab, with the search for lower states, in the DFT code (80 atoms): 360 s on 16 vCPUs (AMD EPYC).", "RPBE states of a free atom in the DFT code (1 atoms): 10 s on 8 vCPUs (AMD EPYC).", "RPBE points that settle a minimum, and its search for lower states, in the DFT code, 3 runs (81 atoms): 257 to 266 s each on 16 vCPUs (AMD EPYC).", "RPBE points that settle a saddle, and its search for lower states, in the DFT code, 4 runs (81 atoms): 309 to 371 s each on 16 vCPUs (AMD EPYC)."]}